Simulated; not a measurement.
{"formula": "Eu2RhPdGa4", "space_group": "Amm2", "property": "orbital make-up of the electronic states", "method": {"name": "r²SCAN, with Löwdin's projections of the states", "program": "our DFT code", "known_error": "In our tests on 61 crystals, our DFT code and VASP agreed within 0.05 eV on a centre and 1 point on a share nine times in ten, but another choice of orbitals often changes a share by 10 to 60% of itself, and typically moves a centre by 0.1 eV, or by 0.3 for an early metal's d and 0.7 for a metal's p."}, "notes": ["Our DFT code projects the states on free atoms' orbitals, made orthogonal by Löwdin's method, and our own script averages over energy, so counts and shares are approximate.", "A shell's centre is the mean energy of the middle 80% of its filled states, over all its element's atoms, and its marks are the means around their 10% and 90% points. Its count includes its share of the bonds, so a formally empty shell has one too.", "Energies are from the Fermi level, and states are counted down to −12 eV, or −17 for Eu 5d, Ga 4s and Ga 4p. A shell may have gaps between its marks, so its centre is a mean and needn't be a level. Weight in a distant band can pull a mark far out, and the centre too.", "Densities of states are of both spins, and are converged to about 5%, except beside narrow peaks and in dips. Those at the Fermi level are averaged over about 0.1 eV, so beside a steep edge they take in its tail.", "The rest of the states lies in shells that aren't named, such as most elements' outer s, or in no orbital, as between the atoms. Most metals' empty p shells aren't projected on, so their neighbours' counts and shares take in part of that weight.", "The d shell of Eu is wide enough to take in part of the neighbours' states, so its weight in the filled states and at the Fermi level can be too high.", "These states are calculated without spin–orbit coupling, which would split Eu 4f.", "The remaining notes are on the crystal's structure and ground state.", "r²SCAN puts Eu's filled 4f levels too high, which narrows the gap of a compound of divalent Eu or closes it, and its volume can be 5% too small.", "r²SCAN can choose the wrong magnetic order in a metal."], "structure": {"cell": {"a": 7.179, "b": 4.209, "c": 10.641}, "sites": [["Eu", "2a", 0, 0, 0], ["Eu", "2b", 0.5, 0, 0.119], ["Rh", "2a", 0, 0, 0.2729], ["Pd", "2b", 0.5, 0, 0.8425], ["Ga", "4c", 0.1902, 0, 0.7188], ["Ga", "4c", 0.303, 0, 0.399]], "relaxed_in": "r²SCAN", "starting_structure": "a calculated one from the Open Quantum Materials Database"}, "values": {"filled_shells": {"Eu 5d": {"electrons_per_atom": 1.7, "centre_eV": -3.02, "lower_mark_eV": -7.3, "upper_mark_eV": -0.4}, "Eu 4f": {"electrons_per_atom": 6.8, "centre_eV": -0.34, "lower_mark_eV": -0.5, "upper_mark_eV": -0.2}, "Rh 4d": {"electrons_per_atom": 8.4, "centre_eV": -2.53, "lower_mark_eV": -4.3, "upper_mark_eV": -1.1}, "Pd 4d": {"electrons_per_atom": 9.2, "centre_eV": -3.65, "lower_mark_eV": -5.0, "upper_mark_eV": -2.3}, "Ga 4s": {"electrons_per_atom": 1.1, "centre_eV": -6.48, "lower_mark_eV": -8.7, "upper_mark_eV": -2.1}, "Ga 4p": {"electrons_per_atom": 2.0, "centre_eV": -2.76, "lower_mark_eV": -6.7, "upper_mark_eV": -0.4}}, "states_at_the_fermi_level_per_eV_per_atom": 0.76, "mean_states_per_eV_per_atom_in_ranges_from_the_fermi_level": {"−1.5 to 0 eV": 1.62, "−0.3 to 0 eV": 2.19, "0 to 0.3 eV": 0.58, "0 to 1.5 eV": 0.43}, "shares_at_the_fermi_level_percent": {"Eu 4f": 34, "Ga 4p": 31, "Eu 5d": 16, "Rh 4d": 9, "Ga 4s": 4, "Pd 4d": 3, "the rest": 4}, "states_at_the_fermi_level_per_eV_per_atom_of_its_element": {"Eu 5d": 0.49, "Eu 4f": 1.02, "Rh 4d": 0.52, "Pd 4d": 0.18, "Ga 4s": 0.056, "Ga 4p": 0.47}}, "ground_state": {"method": "r²SCAN", "program": "our DFT code", "energy_above_hull_meV_per_atom": 36, "magnetic_order": "ferromagnetic"}, "notes_on_the_results": {"notes": ["Within 1.5 eV of the Fermi level the density of states, per eV and atom and averaged over about 0.1 eV, is highest (6.75) at −0.35 eV. It stays above half of that from −0.47 to −0.23 eV. Within 1.5 eV of the Fermi level it is lowest (0.32) at +1.05 eV."]}, "run_times": {"this_property": ["Our DFT code, r²SCAN single point with density of states (8 atoms, 405 k-points, 2,601-point k-mesh for the density of states, spin-polarised): 4.0 min on 16 vCPUs (Intel Xeon)."]}}